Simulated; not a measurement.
{"formula": "Cs2UBr6", "space_group": "Fm-3m", "property": "Bader charges", "method": {"name": "r²SCAN+U (U = 1 eV on uranium), with Bader's analysis of the density", "program": "our DFT code", "known_error": "In our tests on over 100 crystals, our DFT code's and VASP's mean charges of an element differed by 0.01 e in the median, and by about 0.3 e at most, in perchlorates, where our DFT code's match a calculation with all the electrons."}, "notes": ["A Bader charge is not an oxidation state: in a salt it's usually smaller, and in an alloy it also counts how the atoms share the space.", "Our own script averages the atoms' charges, and gives any maximum of the density on a bond between two like atoms of a non-metal or metalloid to those atoms.", "The values leave out spin–orbit coupling.", "The remaining notes are on the crystal's structure and ground state.", "The ground state's moments on uranium are the spins alone, without the orbital moments that spin–orbit coupling brings. The real moments on uranium, and their order, may be quite different, or they may vanish.", "In our tests on UO₂, CeO₂ and CeF₃, the gap in r²SCAN+U was about 1 to 3 eV too narrow (against the measured gaps in Chen and Kaltsoyannis, J. Phys. Chem. C 126, 11426, 2022; Lukens et al., Chemical Science, 2023; and Itoh et al., Journal of Luminescence, 2009).", "With spin–orbit coupling a gap in r²SCAN+U is usually too narrow, so it needn't be nearer the real one than the gap without.", "r²SCAN+U can choose the wrong magnetic order, or give one to a crystal that really has none.", "With a U, an order of the f orbitals can distort a crystal far more than it really does."], "caution": "The crystal's structure or ground state is in some doubt; see the notes after the results.", "values": {"mean_charges_e": {"Cs": 0.88, "U": 2.24, "Br": -0.67}, "mean_basin_volumes_Å3": {"Cs": 41.1, "U": 19.9, "Br": 41.6}}, "structure": {"cell": {"a": 11.227}, "sites": [["Cs", "8c", 0.25, 0.25, 0.25], ["U", "4a", 0, 0, 0], ["Br", "24e", 0.2482, 0, 0]], "relaxed_in": "r²SCAN+U (U = 1 eV on uranium)", "starting_structure": "a guess, made by putting other elements into another crystal's structure, and relaxing or resizing it with learned potentials"}, "ground_state": {"method": "r²SCAN+U", "program": "our DFT code", "energy_above_hull_meV_per_atom": 0, "magnetic_order": "ferromagnetic", "kind_of_order_is_decided_in_this_method": false}, "notes_on_the_results": {"notes": ["The remaining notes are on the crystal's structure and ground state.", "The crystal's relaxation began in space group P4/mnc with 18 atoms in the primitive cell, and ended within 0.03 Å of the higher symmetry of space group Fm-3m.", "The magnetic order is undecided, since the lowest states are too close to rank with confidence. The spins lie 7.9 Å or more apart and hardly couple, so they would be paramagnetic at all but the lowest temperatures.", "An order of the f orbitals shifts atoms by up to 0.02 Å, which is averaged out in the structure that is given."]}, "run_times": {"this_property": ["Our DFT code, r²SCAN+U single point with Bader charges (18 atoms, 60 k-points, spin-polarised): 63 s on 16 vCPUs (Intel Xeon)."]}}